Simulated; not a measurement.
{"formula": "AlI3", "space_group": "P2_1/c", "property": "a structure, formation energy and energy above competing phases from up to four learned potentials", "method": {"name": "a look by learned potentials, starting from the crystal as relaxed in r²SCAN+rVV10", "program": "UPET 0.3.1; MACE 0.3.16; ASE 3.30", "run_in": "the learned potential PET-MAD", "as_run": ["Learned potentials relaxed the crystal again, with its symmetry kept, so the structure and all values here come from their relaxations and not from DFT's. They give no moments and no gap. This is PET-MAD's structure."], "in_general": "Up to four learned potentials, and not DFT, relax the crystal, its elements and its likeliest competing phases: PET-MAD 1.6 and PET-OMATPES, which learned r²SCAN, and PET-OMat and MACE-MPA-0, which learned PBE. The first that suits it gives the values. None has dispersion or tells magnetic orders apart. For nine in ten dense, nonmagnetic crystals, volume was within 1% of r²SCAN's, and energy above competing phases within 25 meV per atom. ASE relaxes each structure, and our own scripts compare their energies. A gas is taken as a solid, with a fixed correction to r²SCAN's gas in the potentials that learned that functional.", "caveats": ["This crystal's bonds form no network in three dimensions. If its parts are held together only weakly, the volume can be far off, since the energy then changes little with the gaps between them and no potential has dispersion."]}, "notes": ["potential | learned from | space group | volume (Å³ per atom) | formation energy (eV per atom) | height above the lowest mixture (meV per atom) | height above the formula's lowest other listed structure (meV per atom)", "Fixed settings of the potentials' relaxations of a crystal and its competing phases, unless a run says otherwise: BFGS moves the atoms and the cell together, in steps of up to 0.15 Å, until the forces are under 0.003 eV/Å or ten energies in a row lie within 0.04 meV per atom. It stops after 300 steps, or fewer in a cell of over 20 atoms, and has then settled only if its energy moved by under 2 meV per atom in the last fifth of those steps."], "structure": {"cell": {"a": 9.568, "b": 6.048, "c": 11.899, "beta": 107.98}, "sites": [["Al", "4e", 0.1952, 0.0017, 0.0484], ["I", "4e", 0.0008, 0.7299, 0.3817], ["I", "4e", 0.3291, 0.2468, 0.4526], ["I", "4e", 0.3314, 0.7479, 0.7108]], "relaxed_in": "r²SCAN+rVV10", "starting_structure": "a measured one from the Crystallography Open Database"}, "values": {"volume_in_a_learned_potential_at_its_own_relaxed_structure_in_Å³_per_atom": 43.92, "formation_energy_in_a_learned_potential_at_its_own_relaxed_structures_in_eV_per_atom": -0.773, "energy_above_competing_phases_in_a_learned_potential_at_its_own_relaxed_structures_in_meV_per_atom": -199}, "notes_on_the_results": {"notes": ["Learned potentials relaxed the crystal again, with its symmetry kept, so the structure and all values here come from their relaxations and not from DFT's. They give no moments and no gap. This is PET-MAD's structure.", "Relaxed AlI₃: space group P2_1/c, 16 atoms in the primitive cell, 43.92 Å³ per atom, 3.85 g/cm³", "{\"group\": \"P2_1/c\", \"cell\": {\"a\": 9.76, \"b\": 6.212, \"c\": 12.191, \"beta\": 108.05}, \"sites\": [[\"Al\", \"4e\", 0.192, 0.0024, 0.0475], [\"I\", \"4e\", 0.0012, 0.7255, 0.3856], [\"I\", \"4e\", 0.324, 0.2549, 0.4538], [\"I\", \"4e\", 0.3276, 0.7375, 0.7066]]}", "Neighbours: Al has 4 I (2 at 2.48 and 2 at 2.66 Å) [AlI₄ tetrahedron, angles 96 to 120°]. I1 has 2 Al at 2.66 Å (84° apart). I2 has 1 Al at 2.48 Å. I3 has 1 Al at 2.48 Å. The shortest Al–Al distance is 3.56 Å.", "The strongest bonds, judged by their lengths, form separate Al₂I₆ groups, and the shortest contact between those is I–I at 4.30 Å.", "PET-MAD | r²SCAN | P2_1/c | 43.92 | −0.773 | −199 | −51", "PET-OMat | PBE | P2_1/c | 54.83 | −0.672 | −164 | −55", "MACE-MPA-0 | PBE | P2_1/c | 48.43 | −0.678 | −175 | −81", "Each potential's energies are on its own scale. It relaxed the elements too, and the listed phases that were likeliest to compete: 3 compounds of other formulas and one other structure of this formula. In PET-MAD the energy above these competing phases is −199 meV per atom, which is the height above the mixture.", "PET-OMATPES gave no structure, since the crystal's parts lie further apart than it can feel. Given the above, the following numbers count as no result, and can be far off. PET-OMATPES, which ended with a gap too wide for it to feel across, gave a volume of 43.76 Å³ per atom, a formation energy of −0.768 eV per atom, a height of −190 meV per atom above the lowest mixture and a height of −43 meV per atom above the formula's lowest other listed structure.", "In each potential, the lowest mixture is 62% AlI₄ (from OQMD, space group P-1) and 38% AlI₂ (structure by analogy, space group R3c), by atoms. In each potential, the formula's lowest other listed structure is AlI₃ (structure by analogy, space group C2/m).", "In PET-OMat and MACE-MPA-0, which learned PBE, the volume is at least 10% larger than in PET-MAD, which learned r²SCAN, where about 2% is usual. This crystal's bonds form no network in three dimensions. If its parts are held together only weakly, the volume can be far off, since the energy then changes little with the gaps between them and no potential has dispersion.", "Relaxing the crystal took 21 steps in PET-MAD, 35 steps in PET-OMat and 40 steps in MACE-MPA-0."]}, "run_times": {"this_calculation": ["The learned potentials MACE-MPA-0, PET-MAD, PET-OMat and PET-OMATPES, relaxation in each, 9 runs: from 16 s (1 atom) to 82 s (36 atoms) on 4 vCPUs, summing to 6.8 min."]}}